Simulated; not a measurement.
{"formula": "Ca2Pt2Si", "space_group": "Fdd2", "property": "electric field gradients and quadrupole couplings", "method": {"name": "r²SCAN", "program": "dft", "known_error": "These runs use's own PAW data, which differ from the ground state's."}, "notes": ["The gradients are for atoms at rest. Vzz is the tensor's principal value of largest size. A coupling is the size of eQVzz/h, for the isotope's tabulated quadrupole moment Q (Stone, IAEA, INDC(NDS)-0833, 2021).", "Spin–orbit coupling is left out, which can move the gradients at and beside Pt. In our tests it moved some heavy elements' by next to nothing, and Bi's in Bi₂Se₃ by over half.", "We haven't compared a gradient at Pt with measurement, so the known error doesn't cover it."], "caution": "Some of these results are doubtful; see the notes after them.", "structure": {"cell": {"a": 9.749, "b": 15.252, "c": 5.632}, "sites": [["Ca", "16b", 0.0826, 0.2036, 0], ["Pt", "16b", 0.0928, 0.1283, 0.4974], ["Si", "8a", 0, 0, 0.2968]], "relaxed_in": "r²SCAN", "starting_structure": "a calculated one, made by putting other elements into a structure from the Materials Project or the Crystallography Open Database and relaxing it with the learned potential PET-OMat"}, "values": {"sites": {"Ca": {"Vzz_1e21_V_per_m2": 3.6, "asymmetry": 0.92, "isotope": "43Ca", "quadrupole_coupling_size_MHz": 3.55, "highest_NQR_line_MHz": 0.691}, "Pt": {"Vzz_1e21_V_per_m2": 34.8, "asymmetry": 0.66, "Vzz_axis": "at 81° to its shortest bond (to Si)"}, "Si": {"Vzz_1e21_V_per_m2": -2.5, "asymmetry": 0.83}}}, "ground_state": {"method": "r²SCAN", "program": "dft", "energy_above_hull_meV_per_atom": 0, "magnetic_order": "none"}, "notes_on_the_results": {"notes": ["By Löwdin's projections in the DFT code, Pt's d orbitals hold 9.08 electrons, and dxy + dx²−y² − (dxz + dyz)/2 − dz² is −0.15, with z along the axis of Vzz. These counts move charge from anions to cations, so they compare only between sites with like neighbours, and to about 0.03 electron. A positive imbalance makes Vzz more positive, but uneven p orbitals, which aren't counted, often outweigh it.", "The gradient at Pt is what is left of large parts that cancel.", "At Ca and Si, a coarser mesh of k-points may change the gradient by up to a quarter, or by 0.04 × 10²¹ V/m² where it is small.", "Where the asymmetry is near 1, Vzz's sign and axis say little.", "The remaining notes are on the crystal's structure and ground state.", "Learned potentials relaxed some other structures of this formula and put them higher, and DFT didn't calculate them, so one may still be lower."]}, "run_times": {"this_property": ["r²SCAN single point with electric field gradients (10 atoms, 2,025 k-points): 3.1 min on 4 vCPUs (Intel Xeon).", "r²SCAN single point with electric field gradients on a coarser k-mesh as a check (10 atoms, 980 k-points): 2.1 min on 4 vCPUs (Intel Xeon).", "r²SCAN single point (10 atoms, 448 k-points): 55 s on 4 vCPUs (AMD EPYC).", "Together these used 25 vCPU-minutes."]}}